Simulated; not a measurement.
{"formula": "MnGa2Se4", "space_group": "P-42m", "property": "surface energy and band edges", "of": {"face": "(0 0 1)", "termination": "half a plane of Mn, with 2 Se at 1.43 Å beneath it as cut"}, "method": {"name": "r²SCAN+rVV10 on a slab, with HSE06 for the band edges that are marked so", "program": "dft", "known_error": "Magnets with a gap are untested, and on ten faces of other crystals ionisation energies were on average 0.8 eV too low in r²SCAN and 0.4 eV off in HSE06, and up to 1.7 and 1.1 too low."}, "notes": ["The slab was started in the crystal's magnetic order, and no other was tried at the face.", "The band edges are the crystal's own, and leave out the face's states in the gap.", "The moments are sizes, for each element's outermost atoms, however deep those lie. Each is within a sphere whose radius is about 0.4 of its atom's shortest bond, so a change in that bond at the face changes the value by that alone.", "The cut leaves half of one plane on each side, and a face that ends in a whole plane can have very different values.", "The cut breaks 6.7 Mn–Se (2.52 Å) bonds per nm², for the two new faces together.", "The slab's atoms weren't shaken in DFT, so any distortion that orders the orbitals at the face may have been missed. In our tests with a U on six faces whose ions have a choice of orbitals, shaking lowered two surface energies, by 12 and 23%.", "The slab is bare and stoichiometric. A learned potential (PET-OMat) chose its cut and starting positions, from which r²SCAN+rVV10 relaxed it, with its middle held. A reconstruction may have been missed.", "The remaining notes are on the crystal's structure and ground state.", "Without a U, the gap in r²SCAN+rVV10 of a compound with moments on an open d shell can be several times too narrow.", "r²SCAN+rVV10 can choose the wrong magnetic order, or give one to a crystal that really has none."], "caution": "Some of these results are doubtful; see the notes after them.", "values": {"surface_energy_J_per_m2": 0.54, "ionisation_energy_eV": 6.12, "electron_affinity_eV": 4.95, "ionisation_energy_hse06_eV": 6.57, "electron_affinity_hse06_eV": 4.74, "gap_at_face_eV": 0.63, "filled_surface_states_above_valence_top_eV": 0.54, "tensile_surface_stress_averaged_over_directions_N_per_m": -0.4, "outer_atoms_move_out_from_slab_middle_A": {"Mn": -2.62}, "moment_within_spheres_of_topmost_atoms_μB": {"Mn": 4.1}, "their_moment_within_spheres_in_the_crystal_μB": {"Mn": 4.24}}, "structure": {"cell": {"a": 5.443, "c": 5.796}, "sites": [["Mn", "1a", 0, 0, 0], ["Ga", "2f", 0.5, 0, 0.5], ["Se", "4n", 0.2687, 0.2687, 0.2469]], "relaxed_in": "r²SCAN+rVV10", "starting_structure": "a calculated one from the Alexandria database", "slab": {"atoms": 42, "thickness_A": 17.4, "surface_cell": {"a": 7.7, "b": 7.7, "gamma": 90.0}}}, "ground_state": {"method": "r²SCAN+rVV10", "program": "dft", "energy_above_hull_meV_per_atom": 11, "magnetic_order": "antiferromagnetic"}, "notes_on_the_results": {"notes": ["Relaxing forms new Mn–Se bonds of 2.59 Å in place of severed ones.", "It moves Mn atoms by up to 2.6 Å, so the values are of a face that has rearranged, and may no longer end as it was cut.", "The remaining notes are on the crystal's structure and ground state.", "The crystal lies 11 meV per atom above another structure of this formula, a measured one (COD 7222755) in space group I-4."]}, "run_times": {"this_property": ["The learned potential PET-OMat, first guess at the structure, which DFT may not use (14 atoms): 13 s on 4 vCPUs (AMD EPYC).", "The learned potential PET-OMat, screening and relaxations of candidate slabs, 4 runs (at most 96 atoms): from 71 s (1 face) to 6.4 min (13 faces) on 16 vCPUs (AMD EPYC), summing to 11 min.", "r²SCAN+rVV10 relaxation in a fixed cell, 6 runs (spin-polarised, cell with vacuum): from 60 s (28 atoms, 9 k-points, 5 steps) to 4.8 min (84 atoms, 8 k-points, 7 steps) on 16 vCPUs, summing to 14 min.", "r²SCAN+rVV10 single point, 17 runs (spin-polarised): from 21 s (14 atoms, 96 k-points) to 11 min (70 atoms, 36 k-points, cell with vacuum) on 16 vCPUs, summing to 46 min.", "r²SCAN+rVV10 single point, 2 runs (14 atoms, spin-polarised): 25 s (48 k-points) and 59 s (63 k-points) on 4 vCPUs (Intel Xeon).", "r²SCAN+rVV10 single point with band energies, 3 runs (spin-polarised, cell with vacuum): from 1.7 min (42 atoms, 16 k-points, bands at 16 k-points) to 7.5 min (70 atoms, 9 k-points, bands at 14 k-points) on 16 vCPUs, summing to 14 min.", "r²SCAN+rVV10 single point with band energies (14 atoms, 36 k-points, bands at 1 k-point, spin-polarised): 21 s on 4 vCPUs (Intel Xeon).", "HSE06 single point with band energies (14 atoms, 36 k-points, bands at 1 k-point, spin-polarised): 51 s on 16 vCPUs (Intel Xeon).", "HSE06 single point, 3 runs (spin-polarised, cell with vacuum): from 2.6 min (28 atoms, 9 k-points) to 9.8 min (56 atoms, 6 k-points) on 16 vCPUs, summing to 20 min.", "Together these used 28 vCPU-hours.", "These runs were for 5 cuts of its faces together."]}}